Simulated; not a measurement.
{"formula": "InGa4I5", "space_group": "Immm", "property": "spin–orbit splittings at the band edges", "method": {"name": "r²SCAN with spin–orbit coupling", "program": "dft", "known_error": "In our tests on 11 semiconductors with no atom heavier than tellurium, r²SCAN's split-off energies were typically 5% under the measured ones (in Carrier and Wei, arXiv:cond-mat/0403409), while its gaps are usually too narrow, and its spin splittings have had only one test against measurement (Sakano et al., arXiv:1205.3005)."}, "notes": ["The bands, and so the gap, were made self-consistent with spin–orbit coupling, with no atom moved.", "The crystal has an inversion, which with time reversal keeps every level twofold, so no band's spins are split.", "Coordinates of k are in the reciprocal axes of the conventional cell.", "The remaining notes are on the crystal's structure and ground state.", "The gap of a halide in r²SCAN+rVV10 is typically 25 to 35% too narrow, by our tests."], "structure": {"cell": {"a": 4.623, "b": 6.585, "c": 23.354}, "sites": [["In", "2a", 0, 0, 0], ["Ga", "4i", 0, 0, 0.2031], ["Ga", "4i", 0, 0, 0.3988], ["I", "2d", 0.5, 0, 0.5], ["I", "4j", 0.5, 0, 0.1074], ["I", "4j", 0.5, 0, 0.3024]], "relaxed_in": "r²SCAN+rVV10", "starting_structure": "a calculated one from the Alexandria database"}, "values": {"r²SCAN_gap_without_the_coupling_eV": 1.31, "r²SCAN_gap_with_the_coupling_eV": 1.26, "valence_top_at": "zone-boundary point k = (0, 0.5, 0.5)", "conduction_bottom_at": "zone-boundary point k = (0.5, 0.5, 0)", "valence_spin_splitting_meV": 0, "valence_spin_splitting_coefficient_α_eV_Å": 0, "conduction_spin_splitting_meV": 0, "conduction_spin_splitting_coefficient_α_eV_Å": 0}, "ground_state": {"method": "r²SCAN+rVV10", "program": "dft", "energy_above_hull_meV_per_atom": 116, "magnetic_order": "none"}, "notes_on_the_results": {"notes": ["Without the coupling, neither edge is a threefold level that lies clear of the other bands, so no split-off energy is given."]}, "run_times": {"this_property": ["r²SCAN single point, 2 runs (10 atoms): 9 s (25 k-points) and 27 s (120 k-points) on 4 vCPUs (Intel Xeon).", "r²SCAN single point with band energies, 3 runs (10 atoms, 25 k-points): from 15 s (bands at 13 k-points) to 34 s (bands at 59 k-points) on 4 vCPUs (Intel Xeon), summing to 80 s.", "r²SCAN+SOC single point with band energies (10 atoms, 25 k-points, with a search for the band edges over many further k-points): 19 s on 16 vCPUs (Intel Xeon).", "Together these used 13 vCPU-minutes."]}}